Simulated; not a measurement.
{"formula": "Th7Rh3", "space_group": "P6_3mc", "property": "relaxed structure and ground state", "method": {"name": "vdW-DF-cx", "program": "VASP 6.6.1", "in_general": "The crystal is relaxed with density functional theory in VASP, a plane-wave PAW code, using vdW-DF-cx, a nonlocal van der Waals functional, with spin. DFT starts from a learned potential's guess (PET-MAD or PET-OMat) where that lies near the starting structure, and from the starting structure too where the guess goes far. A few collinear magnetic orders are tried wherever a moment survives, and the relaxation keeps the starting symmetry unless such an order lowers it. All this is at 0 K, for perfectly ordered crystals, without zero-point energy, spin–orbit coupling or a Hubbard U. VASP gives the energies, forces and stresses, and our own optimiser moves the atoms and the cell, with the stress corrected for the finite cutoff."}, "notes": ["Thorium has no stable isotope, so this crystal is radioactive."], "values": {"volume_Å3_per_atom": 26.41, "density_g_per_cm3": 12.16, "formation_energy_eV_per_atom": -0.544, "band_gap_eV": 0.0, "magnetic_order": "none"}, "structure": {"cell": {"a": 9.914, "c": 6.205}, "sites": [["Th", "2b", "1/3", "2/3", 0], ["Th", "6c", 0.1275, 0.8725, 0.1824], ["Th", "6c", 0.4578, 0.5422, 0.4697], ["Rh", "6c", 0.1863, 0.8137, 0.7321]], "relaxed_in": "vdW-DF-cx", "starting_structure": "a measured one from the Crystallography Open Database", "before_relaxation": {"space_group": "P6_3mc", "cell": {"a": 10.028, "c": 6.293}, "sites": [["Th", "2b", "1/3", "2/3", 0], ["Th", "6c", 0.126, 0.874, 0.19], ["Th", "6c", 0.456, 0.544, 0.47], ["Rh", "6c", 0.185, 0.815, 0.75]]}}, "measured": ["Measured at an unlisted temperature: a = 10.028 Å and c = 6.293 Å (Ferro and Rambaldi, Acta Crystallographica 14, 1094, 1961; COD 2310902). The relaxed volume is 3.6% smaller. In the measured cell, the relaxed fractional coordinates put every atom within 0.07 Å of its measured place."], "notes_on_the_results": {"notes": ["Relaxed Th₇Rh₃: space group P6_3mc, 20 atoms in the primitive cell, 26.41 Å³ per atom, 12.16 g/cm³", "Neighbours: Th1 has 3 Rh at 3.02 Å and 12 Th at 3.59 to 3.92 Å. Th2 has 4 Rh (2 at 2.85, 1 at 2.97 and 1 at 3.56 Å) and 11 Th at 3.56 to 3.80 Å. Th3 has 4 Rh (2 at 2.86 and 2 at 3.51 Å, the nearest two 100° apart) and 11 Th at 3.42 to 3.92 Å. Rh has 9 Th (6 at 2.85 to 3.02 and 3 at 3.51 to 3.56 Å).", "Formation energy: −0.544 eV per atom, from fcc Th (space group Fm-3m) and fcc Rh (space group Fm-3m).", "Magnetism: no moments. No lower state came from starting with parallel spins.", "Band gap (vdW-DF-cx): none, so it is a metal. The density of states at the Fermi level, averaged over about 0.1 eV, is 1.16 per eV per atom."]}, "run_times": {"this_calculation": ["VASP, vdW-DF-cx single point, 4 runs (20 atoms): from 2.1 min (12 k-points, spin-polarised, light settings) to 10 min (112 k-points) on 32 vCPUs, summing to 21 min.", "The learned potential PET-OMat, finite-difference Hessian to precondition DFT's relaxation (20 atoms): 11 s on 4 vCPUs (AMD EPYC).", "VASP, vdW-DF-cx relaxation (20 atoms, 45 k-points, 5 steps): 17 min on 32 vCPUs (Intel Xeon).", "VASP, vdW-DF-cx single point with band energies (20 atoms, 112 k-points, bands at 52 k-points): 13 min on 32 vCPUs (AMD EPYC).", "Together these used 28 vCPU-hours."]}}